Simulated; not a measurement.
{"material": "HfO2 with Al on 12.5% of the cation sites and compensating vacancies on 3.12% of the O sites, as a (001) film at -2% biaxial strain", "wanted": "its permittivity, stiffness and piezoelectric constants", "series": ["HfO2 with 2n Al on cation sites and n anion vacancies, in a cell of 32 formula units, as a (001) film at -2% strain: the number n changes", "Fluorite oxides with 4 Al on cation sites and 2 anion vacancies, in a cell of 32 formula units, as a (001) film at -2% strain: the host changes", "HfO2 with 4 Al on cation sites and 2 anion vacancies, in a cell of 32 formula units, as a (001) film: the strain changes", "HfO2 with 4 X on cation sites and 2 anion vacancies, in a cell of 32 formula units, as a (001) film at -2% strain: the element X changes"], "method": "Plane-wave PAW DFT in our DFT code, at 0 K, in a neutral periodic cell of 32 formula units, Hf28Al4O62, with a smooth cutoff centred at 570 eV (510 in HSE06). Structures were searched with the learned potential PET-MAD, and relaxed on the forces of r²SCAN+rVV10. The cations are in one fixed quasi-random arrangement. Vacancies and guest anions are on the lowest sites that a search of each stress-free phase found. The search for the tetragonal phase leans against forms in which Hf and Zr lose their eighth bond, so such a form can lie lower. The film is a bulk cell with no surfaces, whose plane is held at this strain from the same composition's stress-free polar phase (positive is tensile). It can stretch and shear out of that plane. The other phases are clamped to that plane, each in the lowest of the orientations that fit it best. One that wasn't found may last in an orientation that fits less well. Values in r²SCAN, PBEsol and LDA are each relaxed again in that functional, on its own lattice. Gaps are between the last filled and the first empty level on four k-points that include Γ, after a search for lower electronic states, and HSE06's are on the r²SCAN+rVV10 structures. Optical permittivities and Born charges are by perturbation theory, on k-points that our DFT code refines. The ions' harmonic response, the stiffness and the Berry phases are by finite differences on the k-point (¼, ¼, ¼).", "definitions": "Permittivities are relative and at fixed strain, stiffnesses are at fixed field, and piezoelectric constants are the proper ones. All are those of one domain, with no part from moving walls, hopping defects or a change of phase. Axes 1, 2 and 3 are x, y and z, which lie along or near each cell's a, b and c. In the polar phase a is the long axis, and c points along the polarisation as counted from the fluorite structure. The tetragonal phase has a cell like the fluorite's, and its fourfold axis is that of its largest shift, which is usually a. d33f is along the normal of the film, with the plane across it clamped. A mean is a third of the trace. Stiffnesses are the slopes of the stress in the strained state, and C13 is that of σ3. The effective polar frequency is that at which one vibration with all the Born charges' strength would give the ions' part of the permittivity. The shifts are means along axis 3, for a field or a strain along it, and linearity is tested only there. Coordinations are Hoppe's effective ones.", "known_errors": ["Mean errors of r²SCAN+rVV10 against measurements at room temperature, with marks that were set beforehand: monoclinic and polar fluorites' static permittivity, 17% on 4 values (mark 25%); bulk yttria-stabilised zirconia's static permittivity, 21% on 4 values (mark 20%) and 44% on 1 change with doping, which misses; doped tetragonal and cubic films' static permittivity, 41% on 6 values (mark 25%), which misses; yttria-stabilised zirconia's optical permittivity, 9% on 1 value (mark 10%).", "For HfO2 and its alloys alone, the sizes were off by these amounts: static permittivity −31 to +145% (8 values).", "For ZrO2 and its alloys alone, the sizes were off by these amounts: static permittivity −11 to +27% (6 values); optical permittivity +9% (1 value).", "Laboratories differ by up to about half on these permittivities. Stiffnesses, piezoelectric constants, strained films and uncompensated vacancies weren't checked against measurements.", "Against denser k-meshes, in one or two doped cells, the semilocal permittivities, stiffnesses and e33 moved by 0.2% at most, and the shears' e by under 2%, but the one k-point splits tetragonal HfO2's two equal principal values by up to 6%.", "In 16 polar cells VASP, along our DFT code's patterns of shifts, differed on average by 2.9% in the ions' part of ε33, 3.7% in e33 and 0.6% in C33.", "In 3 doped hafnias, the standard deviation between two or three quasi-random arrangements was 0 to 2% in the monoclinic phase's mean static permittivity, 1 to 5% in the polar one's, 18 to 39% in the tetragonal one's and 7 to 43% in e33.", "In 5 doped zirconias, the standard deviation between two or three quasi-random arrangements was 0 to 1% in the monoclinic phase's mean static permittivity, 1 to 10% in the polar one's, 2 to 7% in the tetragonal one's and 3 to 32% in e33."], "doubts": ["Some of these results are doubtful; see the notes after them."], "phases": {"polar orthorhombic (Pca2₁)": {"mean_static_permittivity": {"r²SCAN+rVV10": 21.3, "r²SCAN": 22.0, "PBEsol": 22.5, "LDA": 22.0}, "static_permittivity_normal_to_the_film": {"r²SCAN+rVV10": 24.7, "r²SCAN": 26.0, "PBEsol": 26.1, "LDA": 25.8}, "static_permittivity_11_22_33": {"r²SCAN+rVV10": [17.5, 21.9, 24.7], "r²SCAN": [17.8, 22.2, 26.0], "PBEsol": [18.5, 23.0, 26.1], "LDA": [18.0, 22.3, 25.8]}, "mean_optical_permittivity": {"r²SCAN+rVV10": 4.54, "r²SCAN": 4.5, "PBEsol": 4.92, "LDA": 4.96}, "e33_C_per_m2": {"r²SCAN+rVV10": -1.7, "r²SCAN": -1.62, "PBEsol": -1.71, "LDA": -1.94}, "e31_C_per_m2": {"r²SCAN+rVV10": -1.42, "r²SCAN": -1.61, "PBEsol": -1.37, "LDA": -1.07}, "e32_C_per_m2": {"r²SCAN+rVV10": -1.67, "r²SCAN": -1.59, "PBEsol": -1.65, "LDA": -1.73}, "e15_C_per_m2": {"r²SCAN+rVV10": -0.15, "r²SCAN": -0.12, "PBEsol": -0.07, "LDA": -0.02}, "e24_C_per_m2": {"r²SCAN+rVV10": 0.47, "r²SCAN": 0.53, "PBEsol": 0.55, "LDA": 0.62}, "d33f_pm_per_V": {"r²SCAN+rVV10": -4.43, "r²SCAN": -4.21, "PBEsol": -4.69, "LDA": -5.04}, "C11_C22_C33_GPa": {"r²SCAN+rVV10": [333, 383, 385], "r²SCAN": [325, 385, 386], "PBEsol": [318, 365, 366], "LDA": [360, 388, 388]}, "C23_C13_C12_GPa": {"r²SCAN+rVV10": [128, 78, 148], "r²SCAN": [131, 78, 147], "PBEsol": [122, 78, 143], "LDA": [133, 98, 166]}, "C44_C55_C66_GPa": {"r²SCAN+rVV10": [88, 55, 121], "r²SCAN": [88, 57, 115], "PBEsol": [81, 51, 113], "LDA": [84, 49, 122]}, "gap_eV": {"r²SCAN+rVV10": 4.28, "r²SCAN": 4.38, "PBEsol": 3.78, "LDA": 3.7, "HSE06": 5.44}, "lattice_constants_A": {"r²SCAN+rVV10": [5.143, 4.874, 5.082], "r²SCAN": [5.172, 4.883, 5.097], "PBEsol": [5.139, 4.877, 5.082], "LDA": [5.079, 4.838, 5.037]}, "what_explains_them_in_r²SCAN+rVV10": {"angles_deg": [90.6, 90.2, 90.0], "volume_per_cation_site_A3": 31.84, "density_g_per_cm3": 9.938, "by_element": {"Al": {"coordination": 5.0, "bond_A": 1.881, "bader_charge_e": 2.59, "mean_born_charge_e": 3.3, "shift_against_O_pm_per_MV_per_cm": 0.55, "shift_against_O_pm_per_percent_of_strain": -1.91}, "Hf": {"coordination": 6.5, "bond_A": 2.105, "bader_charge_e": 2.72, "mean_born_charge_e": 5.11, "shift_against_O_pm_per_MV_per_cm": 0.87, "shift_against_O_pm_per_percent_of_strain": -1.08}, "O": {"coordination": 3.2, "bond_A": 2.071, "bader_charge_e": -1.39, "mean_born_charge_e": -2.52}}, "mean_stress_in_the_plane_GPa": -8.3, "anions'_mean_polar_shift_A": 0.22, "vacancies'_and_guest_anions'_sites": [{"what": "anion vacancy", "bonded_sites": ["Al", "Hf", "Hf", "Hf"], "nearest_dopant_A": 2.1, "nearest_vacancy_A": 5.9}, {"what": "anion vacancy", "bonded_sites": ["Al", "Al", "Hf", "Hf"], "nearest_dopant_A": 2.1, "nearest_vacancy_A": 5.9}], "effective_polar_frequency_per_cm": 305, "ions'_part_of_the_permittivity_33": {"linear": 20.1, "between fields of ±1 MV/cm": 20.2}, "with_the_ions_clamped": {"e33_C_per_m2": 0.55, "C33_GPa": 475}, "ions'_part_of_e33_C_per_m2": {"linear": -2.25, "between strains of ±0.5%": -2.26}}}, "tetragonal (P4₂/nmc)": {"orientation": "It has its fourfold axis along the film's normal.", "mean_static_permittivity": {"r²SCAN+rVV10": 28.0, "r²SCAN": 24.3, "PBEsol": 26.8, "LDA": 23.7}, "static_permittivity_normal_to_the_film": {"r²SCAN+rVV10": 18.0, "r²SCAN": 18.0, "PBEsol": 20.0, "LDA": 18.6}, "static_permittivity's_principal_values": {"r²SCAN+rVV10": [17.6, 22.4, 43.9], "r²SCAN": [17.7, 22.9, 32.4], "PBEsol": [19.4, 23.6, 37.3], "LDA": [18.2, 22.5, 30.3]}, "mean_optical_permittivity": {"r²SCAN+rVV10": 4.47, "r²SCAN": 4.44, "PBEsol": 4.85, "LDA": 4.88}, "gap_eV": {"r²SCAN+rVV10": 4.69, "r²SCAN": 4.72, "PBEsol": 4.15, "LDA": 4.12, "HSE06": 5.88}, "lattice_constants_A": {"r²SCAN+rVV10": [5.143, 4.874, 5.222], "r²SCAN": [5.172, 4.883, 5.246], "PBEsol": [5.139, 4.877, 5.208], "LDA": [5.079, 4.838, 5.156]}, "share_of_Hf_and_Zr_with_eight_bonds_of_those_that_vacancies_allow": {"r²SCAN+rVV10": 0.33, "r²SCAN": 0.33, "PBEsol": 0.33, "LDA": 0.43}, "what_explains_them_in_r²SCAN+rVV10": {"angles_deg": [88.5, 90.0, 90.0], "volume_per_cation_site_A3": 32.71, "density_g_per_cm3": 9.674, "by_element": {"Al": {"coordination": 4.2, "bond_A": 1.798, "bader_charge_e": 2.58, "mean_born_charge_e": 3.09, "shift_against_O_pm_per_MV_per_cm": 0.36}, "Hf": {"coordination": 6.5, "bond_A": 2.119, "bader_charge_e": 2.73, "mean_born_charge_e": 5.1, "shift_against_O_pm_per_MV_per_cm": 0.56}, "O": {"coordination": 3.0, "bond_A": 2.067, "bader_charge_e": -1.4, "mean_born_charge_e": -2.5}}, "mean_stress_in_the_plane_GPa": -2.3, "anions'_mean_tetragonal_shift_along_a_b_c_A": [0.0, 0.03, 0.34], "vacancies'_and_guest_anions'_sites": [{"what": "anion vacancy", "bonded_sites": ["Al", "Hf", "Hf", "Hf"], "nearest_dopant_A": 2.1, "nearest_vacancy_A": 5.6}, {"what": "anion vacancy", "bonded_sites": ["Al", "Al", "Hf", "Hf"], "nearest_dopant_A": 2.0, "nearest_vacancy_A": 5.6}], "effective_polar_frequency_per_cm": 252, "ions'_part_of_the_permittivity_33": {"linear": 13.6, "between fields of ±1 MV/cm": 13.7}}}, "monoclinic (P2₁/c)": {"orientation": "It has its long axis (when stress-free) along the film's normal and its twofold axis in the film's plane.", "mean_static_permittivity": {"r²SCAN+rVV10": 16.9, "r²SCAN": 17.4, "PBEsol": 17.6, "LDA": 16.8}, "static_permittivity_normal_to_the_film": {"r²SCAN+rVV10": 14.4, "r²SCAN": 14.6, "PBEsol": 14.9, "LDA": 14.3}, "static_permittivity's_principal_values": {"r²SCAN+rVV10": [14.1, 17.1, 19.4], "r²SCAN": [14.4, 17.4, 20.5], "PBEsol": [14.7, 18.0, 20.0], "LDA": [14.1, 17.3, 18.9]}, "mean_optical_permittivity": {"r²SCAN+rVV10": 4.46, "r²SCAN": 4.43, "PBEsol": 4.82, "LDA": 4.85}, "gap_eV": {"r²SCAN+rVV10": 4.49, "r²SCAN": 4.49, "PBEsol": 3.92, "LDA": 3.89, "HSE06": 5.59}, "lattice_constants_A": {"r²SCAN+rVV10": [5.143, 4.874, 5.247], "r²SCAN": [5.172, 4.883, 5.269], "PBEsol": [5.139, 4.877, 5.26], "LDA": [5.079, 4.838, 5.214]}, "what_explains_them_in_r²SCAN+rVV10": {"angles_deg": [98.0, 88.3, 90.0], "volume_per_cation_site_A3": 32.55, "density_g_per_cm3": 9.721, "by_element": {"Al": {"coordination": 5.5, "bond_A": 1.913, "bader_charge_e": 2.6, "mean_born_charge_e": 3.37, "shift_against_O_pm_per_MV_per_cm": 0.45}, "Hf": {"coordination": 6.4, "bond_A": 2.102, "bader_charge_e": 2.7, "mean_born_charge_e": 5.04, "shift_against_O_pm_per_MV_per_cm": 0.4}, "O": {"coordination": 3.2, "bond_A": 2.072, "bader_charge_e": -1.39, "mean_born_charge_e": -2.49}}, "mean_stress_in_the_plane_GPa": -5.5, "vacancies'_and_guest_anions'_sites": [{"what": "anion vacancy", "bonded_sites": ["Al", "Al", "Hf", "Hf"], "nearest_dopant_A": 2.2, "nearest_vacancy_A": 2.9}, {"what": "anion vacancy", "bonded_sites": ["Al", "Hf", "Hf"], "nearest_dopant_A": 2.1, "nearest_vacancy_A": 2.9}], "effective_polar_frequency_per_cm": 352, "ions'_part_of_the_permittivity_33": {"linear": 10.1, "between fields of ±1 MV/cm": 10.1}}}}, "changes": {"from": "HfO2 with Al on 12.5% of the cation sites and compensating vacancies on 3.12% of the O sites, as a (001) film at 0% biaxial strain", "the polar phase's static permittivity normal to the film": {"r²SCAN+rVV10": -3.0, "r²SCAN": -3.0, "PBEsol": -2.7, "LDA": 0.5, "methods_agree_on_the_sign": "no"}, "the polar phase's e33, in C/m²": {"r²SCAN+rVV10": 0.77, "r²SCAN": 0.77, "PBEsol": 0.63, "LDA": 0.06, "methods_agree_on_the_sign": "yes"}, "the polar phase's d33 with its plane clamped, in pm/V": {"r²SCAN+rVV10": 2.7, "r²SCAN": 3.04, "PBEsol": 2.36, "LDA": 0.43, "methods_agree_on_the_sign": "yes"}, "the monoclinic phase's static permittivity normal to the film, with its long axis (when stress-free) along the film's normal and its twofold axis in the film's plane": {"r²SCAN+rVV10": -0.1, "r²SCAN": -0.3, "PBEsol": -0.2, "LDA": -0.1, "methods_agree_on_the_sign": "too close to tell"}}, "r²SCAN+rVV10_structure_of_the_polar_phase": {"cell_A": [[10.285, 0.0, 0.0], [0.0, 9.747, 0.0], [-0.041, -0.113, 10.163]], "fractional_positions": {"Al": "0.9838 0.0136 0.9730; 0.7889 0.4976 0.7318; 0.4420 0.5155 0.5004; 0.5164 0.2394 0.2370", "Hf": "0.9803 0.9929 0.5034; 0.0175 0.7644 0.7605; 0.0265 0.7586 0.2563; 0.9830 0.4893 0.9962; 0.9887 0.4964 0.5016; 0.0166 0.2606 0.7499; 0.0149 0.2534 0.2477; 0.7632 0.9803 0.7554; 0.7459 0.0174 0.2489; 0.7253 0.7324 0.9747; 0.7328 0.7509 0.4956; 0.7728 0.4949 0.2448; 0.7398 0.2492 0.0023; 0.7395 0.2596 0.5201; 0.4929 0.9841 0.9944; 0.4856 0.9997 0.4997; 0.5102 0.7347 0.7346; 0.5189 0.7554 0.2501; 0.4768 0.4767 0.0204; 0.5207 0.2701 0.7572; 0.2708 0.9930 0.7587; 0.2718 0.9950 0.2490; 0.2325 0.7637 0.0061; 0.2335 0.7714 0.5073; 0.2687 0.4903 0.7597; 0.2676 0.4848 0.2576; 0.2313 0.2519 0.0050; 0.2413 0.2625 0.5017", "O": "0.8712 0.8597 0.8994; 0.8825 0.8521 0.6274; 0.8623 0.8563 0.3534; 0.9262 0.5932 0.8218; 0.8194 0.5907 0.5735; 0.9360 0.5923 0.3249; 0.8250 0.5991 0.0815; 0.8605 0.3572 0.8726; 0.8953 0.3638 0.6274; 0.8529 0.3637 0.3801; 0.8809 0.3514 0.1227; 0.9328 0.0897 0.8190; 0.8163 0.0910 0.5849; 0.9169 0.1010 0.3332; 0.8375 0.0680 0.0747; 0.6122 0.8737 0.8640; 0.6335 0.8866 0.6187; 0.6150 0.9012 0.3687; 0.6567 0.8756 0.1189; 0.6829 0.6334 0.8051; 0.5626 0.6386 0.5595; 0.6773 0.6476 0.3271; 0.5696 0.6466 0.0755; 0.6078 0.3727 0.9137; 0.6613 0.3872 0.6590; 0.6188 0.3852 0.1695; 0.6801 0.1417 0.8401; 0.5707 0.1619 0.5846; 0.6640 0.1868 0.3393; 0.5888 0.1338 0.1035; 0.3656 0.8501 0.8760; 0.3856 0.8618 0.6253; 0.3669 0.8597 0.3752; 0.3921 0.8534 0.1245; 0.4333 0.5851 0.8397; 0.3180 0.6065 0.5895; 0.4285 0.5961 0.3328; 0.3117 0.5872 0.0833; 0.3629 0.3510 0.8844; 0.3966 0.3740 0.6320; 0.3779 0.3711 0.3942; 0.3812 0.3342 0.1430; 0.4383 0.0919 0.8276; 0.3191 0.0957 0.5774; 0.4307 0.1051 0.3235; 0.3232 0.0820 0.0650; 0.1139 0.9080 0.8893; 0.1315 0.9034 0.6347; 0.1174 0.9034 0.3828; 0.1320 0.8929 0.1365; 0.1805 0.6640 0.8281; 0.0684 0.6669 0.5772; 0.1809 0.6595 0.3315; 0.0605 0.6652 0.0725; 0.1166 0.3981 0.8759; 0.1419 0.3982 0.6253; 0.1153 0.3935 0.3747; 0.1296 0.3948 0.1259; 0.1849 0.1649 0.8188; 0.0661 0.1634 0.5665; 0.1828 0.1638 0.3173; 0.0662 0.1508 0.0651"}}, "notes_on_the_results": {"doubts": ["Of two searches for the stress-free polar phase, before any neutral vacancy was added, the less distorted cell was kept, which lay 17% of the way to another phase or variant. The other, at 26%, was 27 meV per formula unit lower in r²SCAN+rVV10.", "In every method the tetragonal cell has distorted with the cell's own period, and only 33 to 43% of the Hf and Zr that could have eight bonds keep them. That can halve its permittivity."]}, "run_times": ["one phase's search with PET-MAD, and its r²SCAN+rVV10 relaxations in our DFT code, 3 runs (94 atoms): 1,580 to 2,860 s each on 4 vCPUs (AMD EPYC).", "one phase's search with PET-MAD, and its r²SCAN+rVV10 relaxations in our DFT code, 3 runs (94 atoms): 2,446 to 3,570 s each on 8 vCPUs (AMD EPYC).", "one phase's r²SCAN+rVV10 relaxations in our DFT code as a clamped film, with starts and steps from PET-MAD, 3 runs (94 atoms): 277 to 423 s each on 8 vCPUs (Intel Xeon).", "r²SCAN+rVV10 relaxations and responses to fields and strains, for 3 phases, in our DFT code (94 atoms): 6,473 s on 16 vCPUs (AMD EPYC).", "the phases relaxed again in r²SCAN, in our DFT code, with steps from PET-MAD (94 atoms): 282 s on 8 vCPUs (AMD EPYC).", "r²SCAN relaxations and responses to fields and strains, for 3 phases, in our DFT code (94 atoms): 2,041 s on 16 vCPUs (AMD EPYC).", "the phases relaxed again in PBEsol, in our DFT code, with steps from PET-MAD (94 atoms): 275 s on 8 vCPUs (AMD EPYC).", "PBEsol relaxations and responses to fields and strains, for 3 phases, in our DFT code (94 atoms): 1,312 s on 16 vCPUs (AMD EPYC).", "the phases relaxed again in LDA, in our DFT code, with steps from PET-MAD (94 atoms): 243 s on 8 vCPUs (Intel Xeon).", "LDA relaxations and responses to fields and strains, for 3 phases, in our DFT code (94 atoms): 1,328 s on 16 vCPUs (AMD EPYC).", "HSE06 single points in our DFT code, with a search for lower electronic states (94 atoms): 30 s on one H100."]}